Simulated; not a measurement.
{"formula": "ScNbO4", "space_group": "P2/c", "property": "lattice thermal conductivity", "of": {"temperature_K": 600}, "method": {"name": "the phonons' Boltzmann equation with three-phonon, four-phonon and isotope scattering, and wave-like tunnelling between branches, on forces from r²SCAN", "program": "The DFT code, phono3py 4.13 and FourPhonon 1.3, with our own scripts for the force constants", "known_error": "In our test of r²SCAN near 300 K on 7 crystals with such strongly damped phonons, it was typically a factor of 1.4 from the measured value, and mostly too low."}, "notes": ["The crystal is taken as perfectly ordered, and any mixing of its elements on one kind of site, as in a solid solution, would usually lower the conductivity, and greatly if their masses differ widely.", "The conductivity is a mean over directions, for the perfect lattice as it is at 0 K, whether or not that survives to this temperature.", "The force constants were fitted to the forces in 118 randomly displaced supercells, with Born charges found by perturbation theory with r²SCAN.", "The strongest bonds set the cubic forces' share, which says little of a loosely held atom.", "The carriers' medians are weighted by the heat that each mode carries, and that of the free path needn't be the product of the other two. These medians follow whichever modes still carry the heat, so more scattering can raise them.", "Branches are counted from the lowest at each wavevector.", "The phonons' mesh has 729 wavevectors, and a listed mode's share of the heat is that of all its equivalent wavevectors together. The modes nearest Γ also stand for the longer waves that the mesh misses, so their shares, and those of the lowest frequencies, depend on the mesh.", "Tunnelling between branches is in the conductivity, and is left out of the shares of the heat and of the medians. Tunnelling isn't calculated again for any figure in grains, with one isotope or without four-phonon scattering.", "The grains' walls are taken to scatter every phonon.", "Wavevectors q are in the reciprocal axes of the conventional cell.", "The remaining notes are on the crystal's structure and ground state.", "In a wide-gap oxide of Ti, V, Nb, Ta, Mo or W, the gap in r²SCAN is typically 0 to 15% below the measured edge of absorption, by our tests."], "caution": "Some of these results are doubtful; see the notes after them.", "values": {"conductivity_W_per_m_K": 4.4, "conductivity_by_axis_W_per_m_K": {"a": 4.6, "b": 3.1, "c": 5.4}, "isotopically_pure_conductivity_W_per_m_K": 4.4, "conductivity_in_100_nm_grains_W_per_m_K": 3.7, "lattice_thermal_diffusivity_mm2_per_s": 1.3, "isochoric_heat_capacity_MJ_per_m3_K": 3.28, "heat_carriers": {"median_free_path_nm": 9.0, "median_speed_km_per_s": 3.4, "median_lifetime_ps": 2.3, "percent_of_heat_capacity_that_carries_half_the_heat": 1.3}, "frequency_below_which_heat_is_carried_cm-1": {"50%": 92, "90%": 313}, "percent_of_heat_by_frequency_cm-1": {"0 to 50": 20, "50 to 100": 34, "100 to 150": 14, "150 to 200": 10, "200 to 250": 6, "250 to 300": 5, "300 to 350": 3, "350 to 400": 2, "400 to 450": 1, "450 to 500": 1, "over 500": 4}, "percent_of_heat_by_branch": {"1": 19, "2": 26, "3": 22, "4": 4, "5": 3, "6": 3, "7 to 36": 24}, "modes_that_carry_the_most_heat": [{"branch": 3, "at": "q = (1/9, 0, 0)", "equivalent_wavevectors": 2, "frequency_cm-1": 60, "speed_km_per_s": 7.6, "lifetime_ps": 12, "percent_of_heat": 3.3}, {"branch": 3, "at": "q = (0, 0, 1/9)", "equivalent_wavevectors": 2, "frequency_cm-1": 58, "speed_km_per_s": 7.7, "lifetime_ps": 10, "percent_of_heat": 2.7}, {"branch": 2, "at": "q = (1/9, 1/9, 0)", "equivalent_wavevectors": 4, "frequency_cm-1": 42, "speed_km_per_s": 4.7, "lifetime_ps": 13, "percent_of_heat": 2.2}, {"branch": 2, "at": "q = (0, 0, 1/9)", "equivalent_wavevectors": 2, "frequency_cm-1": 32, "speed_km_per_s": 4.4, "lifetime_ps": 25, "percent_of_heat": 2.1}, {"branch": 3, "at": "q = (0, 1/9, 0)", "equivalent_wavevectors": 2, "frequency_cm-1": 46, "speed_km_per_s": 6.9, "lifetime_ps": 11, "percent_of_heat": 1.9}, {"branch": 2, "at": "q = (1/9, 0, 0)", "equivalent_wavevectors": 2, "frequency_cm-1": 34, "speed_km_per_s": 4.4, "lifetime_ps": 20, "percent_of_heat": 1.8}, {"branch": 3, "at": "q = (0, 1/9, 1/9)", "equivalent_wavevectors": 4, "frequency_cm-1": 69, "speed_km_per_s": 6.8, "lifetime_ps": 4.9, "percent_of_heat": 1.6}, {"branch": 2, "at": "q = (0, 1/9, 1/9)", "equivalent_wavevectors": 4, "frequency_cm-1": 44, "speed_km_per_s": 4.6, "lifetime_ps": 9.8, "percent_of_heat": 1.5}], "heat_capacity_weighted_anharmonic_linewidth_percent_of_frequency": 4.3, "cubic_forces_at_classical_thermal_displacements_percent_of_harmonic": 21, "four_phonon_percent_of_heat_carrying_phonons_scattering": 8, "tunnelling_percent_of_conductivity": 19}, "structure": {"cell": {"a": 4.822, "b": 5.688, "c": 5.092, "beta": 91.07}, "sites": [["Sc", "2e", 0, 0.1824, 0.25], ["Nb", "2f", 0.5, 0.6839, 0.25], ["O", "4g", 0.2361, 0.1144, 0.5927], ["O", "4g", 0.2815, 0.3938, 0.0622]], "relaxed_in": "r²SCAN", "starting_structure": "a calculated one from the Materials Project"}, "ground_state": {"method": "r²SCAN", "program": "dft", "energy_above_hull_meV_per_atom": 0, "magnetic_order": "none"}, "notes_on_the_results": {"notes": ["The conductivity would be 7% higher without four-phonon scattering, and unchanged in the relaxation-time approximation.", "Our own correction for the longest sound waves, which phono3py's mesh samples poorly, gives 10% of the conductivity.", "At 600 K its phonons are strongly damped. Heat then also shifts their frequencies, which is left out, and can change the value by a third or more.", "A separate calculation of its harmonic spectrum, by frozen waves, found no imaginary mode at its own wavevectors."]}, "run_times": {"this_property": ["Drawing of randomly displaced supercells: 3 s on 4 vCPUs (Intel Xeon).", "r²SCAN single point, 36 runs: from 10 s (60 atoms, 2×2×2 k-mesh) to 25 s (60 atoms, 9 k-points) on 16 vCPUs, summing to 8.5 min.", "r²SCAN single point, 86 runs: from 9 s (36 atoms, 2×2×2 k-mesh) to 72 s (60 atoms, 6 k-points) on 4 vCPUs, summing to 30 min.", "r²SCAN DFPT permittivity and Born charges with their ground state (12 atoms, 72 k-points, 288-point k-mesh for the field's response in a reduced basis): 62 s on 16 vCPUs (AMD EPYC).", "phono3py and FourPhonon, phonon Boltzmann transport with three-phonon scattering and randomly sampled four-phonon processes, after a fit of force constants to given forces (12 atoms, 729 three-phonon q-points): 6.1 min on 16 vCPUs (Intel Xeon).", "Together these used 6.2 vCPU-hours."]}}